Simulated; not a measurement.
{"formula": "Ag4ScF7", "space_group": "C2/m", "property": "elastic stiffness", "method": {"name": "r²SCAN, from the stresses under strains of about 1% with the atoms relaxed, at 0 K", "program": "dft", "known_error": "In our tests of r²SCAN on semiconductors and insulators without moments, the bulk modulus was typically 6% from the measured one (167 crystals), and the shear modulus 4%, mostly too high (57)."}, "notes": ["The constants are the independent ones, in Voigt's notation, with x along a and y in the plane of a and b.", "The remaining notes are on the crystal's structure and ground state.", "r²SCAN puts Cu's and Ag's filled d levels too high, so such a compound's gap is typically 1 to 2 eV too narrow, and can close."], "caution": "The crystal's structure or ground state is in some doubt; see the notes after the results.", "structure": {"cell": {"a": 16.534, "b": 4.028, "c": 5.506, "beta": 103.06}, "sites": [["Ag", "4i", 0.2891, 0, 0.7801], ["Ag", "4i", 0.4099, 0, 0.4625], ["Sc", "2a", 0, 0, 0], ["F", "2b", 0, 0.5, 0], ["F", "4i", 0.0672, 0, 0.7418], ["F", "4i", 0.1047, 0, 0.2695], ["F", "4i", 0.2742, 0, 0.2295]], "relaxed_in": "r²SCAN", "starting_structure": "a calculated one from the Alexandria database"}, "values": {"bulk_modulus_GPa": null, "shear_modulus_GPa": null, "young_modulus_GPa": null, "poisson_ratio": null, "elastically_stable": false, "elastic_constants_GPa": {"C11": 56.5, "C12": 43.9, "C13": 39.3, "C22": 176, "C23": 52.1, "C33": 63.8, "C44": 2.2, "C55": 7.1, "C66": -32.0, "C15": -2.6, "C25": -4.6, "C35": -12.4, "C46": 8.2}, "density_g_per_cm3": 5.67}, "ground_state": {"method": "r²SCAN", "program": "dft", "energy_above_hull_meV_per_atom": 60, "magnetic_order": "none"}, "notes_on_the_results": {"notes": ["The crystal is mechanically unstable, and has no moduli: a strain in the proportions ε₄ = −0.2, ε₆ = 1 lowers its energy.", "The remaining notes are on the crystal's structure and ground state.", "The crystal's relaxation moved far from the starting structure."]}, "run_times": {"this_property": ["r²SCAN relaxation in a fixed cell for the elastic constants, 9 runs (12 atoms, 120 k-points): from 7 s (1 step) to 22 s (5 steps) on 16 vCPUs (AMD EPYC), summing to 2.2 min."]}}